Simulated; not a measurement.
{"material": "amorphous SiO₂/largely crystalline HfO₂ with an oxide layer of 75% Ge and 25% Ce", "family": "dipole layers between amorphous silica and largely crystalline hafnia", "design": {"dopant": "Ge", "codopant": "Ce", "share": 25}, "added_cations_1e14_per_cm2": {"Ce": 1.81, "Ge": 5.44}, "method": "Learned potentials made this structure. NEP89 quenched the two films, and PET-MAD relaxed them, and then, with every mass set to 25 u, melted the middle of the stack at 5000 K, held it at 3200 K for 4.5 ps, cooled it to 1400 K in 9 ps and then to 100 K, and relaxed it. r²SCAN at 500 eV (PAW, Γ point, dipole correction) then relaxed it for up to 12 steps, towards 0.12 eV/Å. Atoms tagged 0 stayed where the potentials put them, and those tagged 2 moved as one body. The undoped stacks' and crystalline oxides' values were calculated beforehand in the DFT code, with the same PAW files. A threshold shift is the vacuum step of a blank, which is the same stack with a layer of HfO₂, less this stack's.", "check_against_measurements": "This method missed its check: for six elements, differences between mean shifts were 0.32 V off, where 0.25 was allowed and predicting no change gives 0.44. That supports a large change's direction, and not its size. The other quantities are unchecked. No measured shift was compared for Ce. No measured shift was compared for Ge.", "limits": "There is no silicon channel, gate metal or fixed charge, and the layer was put at the interface by hand. The potentials have no explicit long-range electrostatics. PET-MAD's energies favour large dipoles more than r²SCAN's do, so it probably exaggerates differences between layers. The slab's free faces can set its gap. The melt's height is fixed by an assumed volume for each oxide, which the added thickness mostly repeats.", "note": "This is one small glass. Its step scatters from glass to glass by 0.6 to 1.2 V, depending on the layer, so only the mean of many is a prediction. A state's shares are as the DFT code divides it among the atoms, and another division would give other shares.", "zero_of_the_shifts": "The blank only adds HfO₂ to HfO₂, which should shift nothing, yet its vacuum step lies 0.26 ± 0.05 V from that of the stack with no layer, for an unknown cause. So the zero of these shifts is unsure by about that much, and those from the blank were mostly more negative than the measured ones.", "threshold_shift_of_all_cells_V": {"mean": -0.281, "standard_error": 0.07, "cells": 121, "mean_from_the_stack_with_no_layer": -0.006}, "r2SCAN": {"vacuum_step_hafnia_less_silica_eV": -0.823, "slab_gap_eV": 1.493, "highest_filled_state_shares": {"Si": 0.0, "O": 0.95, "Hf": 0.05, "Ce": 0.0, "Ge": 0.0}, "lowest_empty_state_shares": {"Si": 0.0, "O": 0.04, "Hf": 0.0, "Ce": 0.96, "Ge": 0.0}, "threshold_shift_V": -1.482, "largest_force_left_eV_per_angstrom": 0.068, "dopants": {"Ce": {"effective_coordination_number": 4.2, "oxygen_bond_angstrom": 2.165, "share_of_its_oxygens_on_Si": 0.55, "share_of_its_oxygens_on_Hf": 0.55}, "Ge": {"effective_coordination_number": 4.13, "oxygen_bond_angstrom": 1.766, "share_of_its_oxygens_on_Si": 0.32, "share_of_its_oxygens_on_Hf": 0.59}}, "Si_O_Si_bridges": 39, "oxygens_on_one_Si": 18, "O_O_bonds": 0}, "structure_from_the_learned_potentials": {"cell_angstrom": [10.5, 10.5, 29.0], "elements": "Si O Si Si Si O O Si O O Si O O O O O Si O Si O O O O Si O Si Si O O O O Si O O O Si Si Si O O O Si Si Si Si O Si O O O O O O Si O O Si O O O O O O O O O Si O O Si O O Hf Hf O O O O Hf O Hf O O O O O O O Hf O O O O Hf Hf O O O Hf Hf O O Hf Hf O O O Hf O O O O O O O Hf Hf O Hf O O O O O O O O Hf O Hf O Hf Hf O O Hf O Hf O Hf O Hf Hf O Ce O Ge Ce O O Ge O O Ge O O O O Ge O O O O Ge O O Ge O", "tags": "000101000001100001110101011000110100001110110110101011000011010011101011212221211122111211212222122122212211221122212211112211121211211221221111111111111111111111111111", "positions_angstrom": [[4.517, 4.554, 6.134], [3.075, 4.313, 6.828], [4.161, 9.939, 6.152], [7.176, 4.838, 13.062], [8.043, 7.101, 6.217], [4.124, 0.879, 10.189], [4.951, 3.144, 5.478], [3.866, 0.668, 8.632], [1.1, 3.578, 8.495], [8.564, 9.489, 8.583], [5.426, 1.963, 6.495], [8.941, 10.462, 11.045], [9.787, 1.886, 12.493], [9.339, 2.092, 8.223], [1.422, 2.11, 6.387], [8.844, 5.83, 5.621], [1.598, 0.598, 6.968], [2.995, 7.606, 10.267], [3.034, 0.985, 11.401], [7.935, 5.87, 12.079], [9.036, 8.365, 6.279], [3.602, 4.893, 10.896], [6.899, 2.22, 7.061], [7.358, 2.171, 17.23], [2.257, 0.732, 8.446], [4.129, 6.451, 10.555], [9.364, 9.235, 10.065], [7.51, 6.721, 7.715], [4.508, 1.939, 7.849], [8.569, 0.456, 6.326], [0.527, 9.006, 10.021], [8.242, 7.458, 12.226], [5.689, 4.797, 7.241], [6.682, 6.42, 17.738], [2.621, 10.382, 5.932], [6.006, 6.187, 8.014], [9.541, 4.578, 6.336], [8.461, 1.982, 6.842], [2.528, 9.948, 11.54], [5.409, 6.302, 9.544], [8.856, 7.881, 10.79], [9.264, 9.726, 7.116], [4.432, 4.865, 12.33], [1.676, 3.906, 17.308], [1.624, 3.633, 6.942], [1.724, 1.948, 11.268], [8.601, 0.768, 12.42], [5.227, 0.574, 5.68], [3.521, 7.863, 14.167], [0.638, 4.596, 6.077], [0.718, 3.956, 12.759], [5.017, 7.252, 7.293], [1.322, 7.814, 12.297], [1.82, 8.591, 10.971], [9.304, 4.631, 7.97], [4.519, 5.859, 5.144], [5.155, 7.275, 5.666], [0.322, 10.137, 7.16], [3.46, 1.822, 15.782], [3.988, 1.572, 12.59], [6.736, 7.377, 5.282], [8.972, 5.672, 15.573], [4.384, 8.617, 5.245], [4.37, 9.854, 7.791], [8.171, 3.805, 13.749], [10.008, 3.407, 10.449], [0.385, 2.802, 11.689], [8.979, 3.137, 5.82], [6.443, 5.796, 14.245], [10.008, 3.449, 8.855], [5.898, 4.13, 12.292], [8.626, 2.086, 18.231], [3.57, 2.825, 22.336], [1.63, 6.703, 19.703], [8.813, 1.414, 21.851], [3.572, 1.453, 23.811], [1.823, 3.943, 22.034], [4.152, 7.237, 17.2], [0.071, 2.829, 22.332], [7.052, 2.552, 20.288], [5.29, 1.626, 19.812], [7.335, 0.894, 16.213], [5.319, 1.415, 21.85], [3.568, 6.713, 23.782], [8.012, 4.934, 19.484], [0.428, 5.164, 19.796], [0.157, 7.99, 20.074], [1.825, 9.2, 22.022], [6.445, 5.974, 19.7], [5.805, 1.961, 17.775], [7.071, 4.274, 23.855], [6.89, 7.925, 20.039], [3.567, 4.271, 23.856], [0.074, 8.083, 22.302], [5.319, 5.421, 23.42], [8.819, 3.94, 22.04], [7.096, 8.542, 15.511], [3.576, 9.509, 23.84], [8.824, 0.159, 23.428], [1.663, 0.485, 16.003], [5.318, 3.941, 22.044], [0.073, 4.274, 23.849], [7.073, 8.08, 22.307], [1.978, 1.255, 19.636], [0.07, 6.713, 23.774], [5.316, 6.668, 21.828], [6.822, 0.117, 19.977], [9.638, 4.001, 19.037], [5.328, 9.198, 22.025], [1.823, 6.673, 21.824], [1.63, 7.824, 17.983], [2.437, 5.14, 18.117], [7.068, 1.455, 23.812], [0.075, 9.511, 23.84], [0.073, 1.454, 23.802], [0.093, 9.142, 18.278], [3.575, 8.081, 22.304], [7.068, 6.714, 23.783], [8.772, 0.953, 19.888], [3.4, 7.853, 20.016], [0.998, 6.722, 14.794], [3.546, 2.576, 20.232], [8.815, 6.67, 21.825], [7.077, 9.51, 23.846], [4.834, 5.028, 19.117], [0.074, 4.144, 17.197], [1.836, 10.299, 18.052], [1.822, 5.421, 23.413], [5.514, 2.572, 14.696], [7.068, 2.827, 22.337], [5.478, 0.0, 14.258], [5.091, 0.603, 16.163], [8.82, 5.421, 23.415], [9.212, 7.686, 13.539], [0.092, 0.115, 19.75], [5.326, 0.159, 23.429], [1.826, 1.417, 21.849], [8.614, 9.892, 15.665], [8.823, 9.198, 22.023], [1.826, 0.159, 23.426], [4.723, 6.524, 12.131], [3.481, 8.91, 18.222], [7.044, 5.399, 16.141], [1.877, 2.454, 18.003], [10.234, 3.675, 14.618], [7.6, 3.59, 16.567], [3.889, 3.491, 15.164], [5.578, 8.104, 14.104], [3.794, 0.183, 19.458], [1.338, 9.604, 14.617], [9.822, 7.089, 15.078], [5.57, 9.536, 17.784], [7.061, 1.379, 12.315], [6.871, 9.234, 18.894], [10.264, 0.095, 16.702], [6.905, 8.326, 12.476], [10.375, 2.533, 20.191], [4.848, 4.609, 16.308], [5.611, 1.485, 13.278], [2.261, 4.077, 15.799], [3.558, 9.89, 16.316], [8.494, 9.63, 18.362], [0.665, 1.971, 15.062], [1.83, 8.063, 13.967], [3.652, 4.369, 13.637], [9.664, 8.212, 16.388], [4.111, 5.591, 17.635], [8.736, 10.467, 13.809]]}, "structure_after_r2SCAN": {"cell_angstrom": [10.5, 10.5, 29.0], "elements": "Si O Si Si Si O O Si O O Si O O O O O Si O Si O O O O Si O Si Si O O O O Si O O O Si Si Si O O O Si Si Si Si O Si O O O O O O Si O O Si O O O O O O O O O Si O O Si O O Hf Hf O O O O Hf O Hf O O O O O O O Hf O O O O Hf Hf O O O Hf Hf O O Hf Hf O O O Hf O O O O O O O Hf Hf O Hf O O O O O O O O Hf O Hf O Hf Hf O O Hf O Hf O Hf O Hf Hf O Ce O Ge Ce O O Ge O O Ge O O O O Ge O O O O Ge O O Ge O", "tags": "000101000001100001110101011000110100001110110110101011000011010011101011212221211122111211212222122122212211221122212211112211121211211221221111111111111111111111111111", "positions_angstrom": [[4.517, 4.554, 6.134], [3.075, 4.313, 6.828], [4.161, 9.939, 6.152], [6.97, 4.659, 12.908], [8.043, 7.101, 6.217], [4.067, 0.827, 10.198], [4.951, 3.144, 5.478], [3.866, 0.668, 8.632], [1.1, 3.578, 8.495], [8.564, 9.489, 8.583], [5.426, 1.963, 6.495], [8.82, 10.222, 11.08], [9.602, 1.728, 12.401], [9.339, 2.092, 8.223], [1.422, 2.11, 6.387], [8.844, 5.83, 5.621], [1.598, 0.598, 6.968], [2.896, 7.473, 10.153], [2.906, 0.841, 11.352], [7.739, 5.662, 11.897], [9.036, 8.365, 6.279], [3.483, 4.761, 10.72], [6.899, 2.22, 7.061], [7.012, 1.975, 17.096], [2.257, 0.732, 8.446], [4.021, 6.322, 10.454], [9.294, 9.08, 10.039], [7.51, 6.721, 7.715], [4.508, 1.939, 7.849], [8.569, 0.456, 6.326], [0.446, 8.876, 9.968], [8.08, 7.246, 12.039], [5.689, 4.797, 7.241], [6.418, 6.231, 17.598], [2.621, 10.382, 5.932], [6.006, 6.187, 8.014], [9.541, 4.578, 6.336], [8.461, 1.982, 6.842], [2.466, 9.785, 11.446], [5.367, 6.25, 9.525], [8.774, 7.667, 10.636], [9.264, 9.726, 7.116], [4.235, 4.685, 12.195], [1.425, 3.626, 17.146], [1.624, 3.633, 6.942], [1.568, 1.762, 11.215], [8.436, 0.584, 12.396], [5.227, 0.574, 5.68], [3.332, 7.67, 14.144], [0.638, 4.596, 6.077], [0.589, 3.754, 12.758], [5.017, 7.252, 7.293], [1.241, 7.638, 12.203], [1.736, 8.436, 10.897], [9.304, 4.631, 7.97], [4.519, 5.859, 5.144], [5.155, 7.275, 5.666], [0.322, 10.137, 7.16], [3.202, 1.605, 15.602], [3.806, 1.405, 12.577], [6.736, 7.377, 5.282], [8.721, 5.474, 15.438], [4.384, 8.617, 5.245], [4.37, 9.854, 7.791], [7.953, 3.619, 13.6], [9.955, 3.361, 10.439], [0.251, 2.636, 11.663], [8.979, 3.137, 5.82], [6.242, 5.62, 14.075], [10.008, 3.449, 8.855], [5.696, 3.953, 12.138], [8.274, 1.832, 18.097], [3.178, 2.552, 22.195], [1.279, 6.431, 19.57], [8.421, 1.141, 21.71], [3.18, 1.179, 23.67], [1.431, 3.67, 21.893], [3.834, 6.98, 17.136], [-0.321, 2.555, 22.191], [6.669, 2.308, 20.142], [4.918, 1.394, 19.675], [7.011, 0.69, 16.091], [4.927, 1.141, 21.709], [3.176, 6.439, 23.641], [7.75, 4.663, 19.271], [0.123, 4.864, 19.623], [-0.215, 7.695, 19.927], [1.433, 8.926, 21.881], [6.203, 5.709, 19.542], [5.46, 1.756, 17.632], [6.679, 4.0, 23.714], [6.518, 7.685, 19.9], [3.175, 3.997, 23.716], [-0.318, 7.809, 22.162], [4.927, 5.148, 23.279], [8.427, 3.666, 21.899], [6.865, 8.238, 15.349], [3.184, 9.235, 23.7], [8.431, -0.115, 23.287], [1.361, 0.276, 15.932], [4.926, 3.667, 21.904], [-0.319, 4.0, 23.708], [6.681, 7.806, 22.166], [1.609, 0.981, 19.511], [-0.322, 6.439, 23.633], [4.924, 6.394, 21.687], [6.469, -0.132, 19.79], [9.352, 3.711, 18.828], [4.936, 8.924, 21.884], [1.431, 6.399, 21.683], [1.287, 7.539, 17.849], [2.182, 4.82, 18.005], [6.676, 1.181, 23.671], [-0.317, 9.237, 23.7], [-0.32, 1.18, 23.661], [-0.246, 8.857, 18.162], [3.183, 7.807, 22.163], [6.676, 6.44, 23.642], [8.407, 0.696, 19.755], [3.025, 7.601, 19.899], [0.765, 6.513, 14.671], [3.15, 2.318, 20.083], [8.423, 6.396, 21.684], [6.685, 9.236, 23.705], [4.617, 4.737, 18.948], [-0.174, 3.89, 17.012], [1.477, 10.01, 17.97], [1.43, 5.148, 23.272], [5.306, 2.396, 14.595], [6.676, 2.553, 22.197], [5.243, -0.233, 14.166], [4.774, 0.366, 16.068], [8.428, 5.147, 23.274], [9.022, 7.461, 13.368], [-0.296, -0.17, 19.628], [4.934, -0.115, 23.288], [1.434, 1.143, 21.708], [8.306, 9.673, 15.633], [8.431, 8.924, 21.882], [1.434, -0.115, 23.286], [4.528, 6.355, 12.054], [3.134, 8.651, 18.112], [6.78, 5.218, 16.002], [1.559, 2.141, 17.803], [9.978, 3.478, 14.542], [7.308, 3.403, 16.457], [3.654, 3.278, 15.006], [5.392, 7.91, 13.869], [3.448, -0.072, 19.328], [1.08, 9.392, 14.52], [9.583, 6.887, 14.932], [5.232, 9.283, 17.612], [6.884, 1.164, 12.252], [6.523, 8.968, 18.727], [9.959, -0.116, 16.597], [6.746, 8.131, 12.249], [10.021, 2.259, 20.037], [4.599, 4.425, 16.138], [5.44, 1.274, 13.228], [2.032, 3.848, 15.654], [3.208, 9.703, 16.243], [8.129, 9.353, 18.128], [0.396, 1.761, 14.971], [1.642, 7.863, 13.907], [3.436, 4.176, 13.478], [9.414, 7.986, 16.254], [3.833, 5.325, 17.511], [8.537, 10.312, 13.799]]}, "run_times": ["melt and quench of 2 cells with the learned potential PET-MAD, 64 runs (168 atoms): 2,099 to 6,248 s each on 4 vCPUs (AMD EPYC, Intel Xeon).", "r²SCAN relaxation, 127 runs (168 atoms): 336 to 10,335 s each on 16 vCPUs (AMD EPYC, Intel Xeon).", "HSE06 single point, 4 runs (168 atoms): 605 to 1,280 s each on 16 vCPUs (AMD EPYC, Intel Xeon)."]}